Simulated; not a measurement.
{"formula": "Pd7Pt3Cu2", "space_group": "P2/m", "property": "magnetic ground state among collinear orders", "method": {"name": "r²SCAN", "program": "dft", "known_error": "On metals with no moment on V to Ni or in an f shell in our tests, it told rightly whether a magnet has a net moment or is an antiferromagnet in 4 of 7, gave moments to 7 of 18 that have no magnetic order, and made weak magnets' moments several times too large. Its competing phases and elements may have used any of our builds. Put on one zero, their energies agreed within 0.13 meV per atom in nine of ten, but about one magnetic run in fifty ended in another state."}, "notes": ["The moments are spins alone, and a site's is that within a sphere whose radius is about 0.4 of its atom's shortest bond.", "A label such as Pd1 counts that element's sites, in the structure's order.", "The values with spin–orbit coupling rest on a further run, with no atom moved and the spins started along c. All the others leave it out."], "caution": "Some of these results are doubtful; see the notes after them.", "values": {"magnetic_order": "ferromagnetic", "kind_of_order_is_decided_in_this_method": false, "net_moment_μB_per_formula_unit": 1.65, "magnetisation_T": 0.11, "site_moments_μB": {"Pd1": 0.25, "Pd2": 0.2, "Pd3": 0.2, "Pd4": 0.06, "Pt1": 0.27, "Pt2": 0.13}, "spin_polarisation_at_fermi_level_percent": -27, "with_spin_orbit": {"sizes_of_spin_moments_μB": {"Pd": 0.04, "Pt": 0.04}, "net_spin_moment_μB_per_formula_unit": 0.4}, "without_it_on_the_same_k_points": {"sizes_of_spin_moments_μB": {"Pd": {"from": 0.06, "to": 0.25}, "Pt": {"from": 0.12, "to": 0.25}}, "net_spin_moment_μB_per_formula_unit": 1.56}, "list_of_orders": [{"order": "parallel spins", "energy_meV_per_magnetic_atom": 0}, {"order": "spins opposed in all of the Pd2–Pd3 pairs at 8.85 Å", "energy_meV_per_magnetic_atom": 0.3}, {"order": "no moments", "energy_meV_per_magnetic_atom": 2.9}]}, "structure": {"cell": {"a": 4.947, "b": 2.69, "c": 13.333, "beta": 95.91}, "sites": [["Pd", "1a", 0, 0, 0], ["Pd", "2m", 0.2729, 0, 0.8293], ["Pd", "2n", 0.2272, 0.5, 0.1719], ["Pd", "2n", 0.2502, 0.5, 0.5008], ["Pt", "1e", 0.5, 0.5, 0], ["Pt", "2m", 0.4614, 0, 0.3393], ["Cu", "2n", 0.0438, 0.5, 0.6718]], "relaxed_in": "r²SCAN", "starting_structure": "a calculated one from the Alexandria database"}, "ground_state": {"method": "r²SCAN", "program": "dft", "energy_above_hull_meV_per_atom": 94}, "notes_on_the_results": {"notes": ["By their coarse meshes of k-points, the list's energies can be several meV off.", "The polarisation is averaged over about 0.1 eV, and is negative since it favours the minority spin.", "The magnetic order is undecided, since the lowest states are too close to rank with confidence. One of them has opposed spins and no net moment, and the values are for another. DFT often gives a metal weak moments that the real one lacks, so this one's may not be real.", "This is the lowest state found from 15 collinear starts. The list's distances and energies, per magnetic atom, are from rougher runs with fewer k-points, on the structure relaxed from parallel spins. With the full k-points, and relaxed only where that promised a gain, the best other state lies 0.4 meV per magnetic atom higher. The atoms that count as magnetic here are 5/7 of the Pd and 1/3 of the Pt."]}}